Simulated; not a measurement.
{"formula": "YCo3Ga2", "space_group": "P6/mmm", "property": "shifts of the vibrations at Γ with pressure", "method": {"name": "harmonic modes at Γ, from force constants by displacements in r²SCAN, in cells with 2% less and more volume, with the shape and atoms relaxed, in the same magnetic order", "program": "The DFT code, with our own scripts for the modes and their slopes", "known_error": "In our only test on a metal, Sb, the slope was nearly twice the measured one, while in 14 insulators without moments, half of 62 measured slopes, all under 10 cm⁻¹ per GPa, were met within 0.4."}, "notes": ["A Grüneisen parameter is −d ln ν/d ln V, and a slope is that times the frequency over the bulk modulus, both at zero pressure and 0 K.", "In our tests, two codes' Grüneisen parameters differed by up to 0.15 for lines above 170 cm⁻¹, and mostly by up to 0.4 for those from 90 to 150, and none under 90 was compared. For a line near 90 cm⁻¹ that pressure softens fast, they were −5.9 and −4.4.", "In our tests on 20 non-magnetic metals in r²SCAN, 1.5 times the k-points along each axis changed the highest line's Grüneisen parameter by 3% or less in 18, and by 10 and 14% in the other two.", "The k-points can move a metal's low modes far: in our tests a denser mesh raised one by half in one metal, and made a large imaginary one real in another.", "The remaining notes are on the crystal's structure and ground state.", "A real form can lie above another if it is made at high pressure or temperature. DFT can also misrank two forms, as r²SCAN puts rutile above anatase, and hcp Co above bcc.", "r²SCAN puts the magnetic metals Cr, Fe and Co too low in energy beside many of their compounds, so one that has been made can seem unstable, most of all where that element is among its competing phases.", "r²SCAN can give a metal moments that are too large, or that the real one lacks, and can choose the wrong order."], "caution": "Some of these results are doubtful; see the notes after them.", "structure": {"cell": {"a": 8.781, "c": 3.992}, "sites": [["Y", "1a", 0, 0, 0], ["Y", "2d", "1/3", "2/3", 0.5], ["Co", "3f", 0.5, 0, 0], ["Co", "6l", 0.1856, 0.3712, 0], ["Ga", "6k", 0.3073, 0, 0.5]], "relaxed_in": "r²SCAN", "starting_structure": "a measured one from the Crystallography Open Database"}, "values": {"highest_mode_slope_cm-1_per_GPa": 4.1, "highest_mode_gruneisen_parameter": 1.84, "least_gruneisen_parameter_of_modes_from_50_cm-1": 1.1, "modes": [{"frequency_cm-1": 78, "symmetry": "E2g", "allowed_in": "Raman", "gruneisen_parameter": 1.6, "slope_cm-1_per_GPa": 1.0, "kinetic_energy_and_motion": "Ga 66%, Y 27%"}, {"frequency_cm-1": 83, "symmetry": "A2u", "allowed_in": "infrared", "gruneisen_parameter": 1.8, "slope_cm-1_per_GPa": 1.2, "kinetic_energy_and_motion": "Y 95%"}, {"frequency_cm-1": 84, "symmetry": "B1g", "allowed_in": "neither Raman nor infrared", "gruneisen_parameter": 1.8, "slope_cm-1_per_GPa": 1.2, "kinetic_energy_and_motion": "Y 100%"}, {"frequency_cm-1": 97, "symmetry": "B1u", "allowed_in": "neither Raman nor infrared", "gruneisen_parameter": 1.4, "slope_cm-1_per_GPa": 1.0, "kinetic_energy_and_motion": "Ga 76%, Co 24%"}, {"frequency_cm-1": 102, "symmetry": "E1u", "allowed_in": "infrared", "gruneisen_parameter": 1.7, "slope_cm-1_per_GPa": 1.3, "kinetic_energy_and_motion": "Co 65%, Y 31%"}, {"frequency_cm-1": 109, "symmetry": "A2u", "allowed_in": "infrared", "gruneisen_parameter": 1.8, "slope_cm-1_per_GPa": 1.5, "kinetic_energy_and_motion": "Y 81%"}, {"frequency_cm-1": 113, "symmetry": "E1g", "allowed_in": "Raman", "gruneisen_parameter": 1.7, "slope_cm-1_per_GPa": 1.5, "kinetic_energy_and_motion": "Ga 51%, Co 49%"}, {"frequency_cm-1": 131, "symmetry": "E2u", "allowed_in": "neither Raman nor infrared", "gruneisen_parameter": 1.9, "slope_cm-1_per_GPa": 1.9, "kinetic_energy_and_motion": "Co 61%, Ga 39%"}, {"frequency_cm-1": 135, "symmetry": "A1g", "allowed_in": "Raman", "gruneisen_parameter": 1.8, "slope_cm-1_per_GPa": 1.8, "kinetic_energy_and_motion": "Ga 98%"}, {"frequency_cm-1": 137, "symmetry": "A2g", "allowed_in": "neither Raman nor infrared", "gruneisen_parameter": 1.4, "slope_cm-1_per_GPa": 1.5, "kinetic_energy_and_motion": "Ga 79%, Co 21%"}, {"frequency_cm-1": 140, "symmetry": "B2u", "allowed_in": "neither Raman nor infrared", "gruneisen_parameter": 1.5, "slope_cm-1_per_GPa": 1.6, "kinetic_energy_and_motion": "Co 99%"}, {"frequency_cm-1": 142, "symmetry": "E1u", "allowed_in": "infrared", "gruneisen_parameter": 1.6, "slope_cm-1_per_GPa": 1.8, "kinetic_energy_and_motion": "Ga 54%, Co 36%"}, {"frequency_cm-1": 146, "symmetry": "E2g", "allowed_in": "Raman", "gruneisen_parameter": 1.1, "slope_cm-1_per_GPa": 1.2, "kinetic_energy_and_motion": "Ga 41%, Co 30%, Y 28%"}, {"frequency_cm-1": 151, "symmetry": "E1u", "allowed_in": "infrared", "gruneisen_parameter": 1.8, "slope_cm-1_per_GPa": 2.1, "kinetic_energy_and_motion": "Y 51%, Co 28%, Ga 21%"}, {"frequency_cm-1": 155, "symmetry": "B1u", "allowed_in": "neither Raman nor infrared", "gruneisen_parameter": 2.5, "slope_cm-1_per_GPa": 3.0, "kinetic_energy_and_motion": "Co 76%, Ga 24%"}, {"frequency_cm-1": 157, "symmetry": "E1u", "allowed_in": "infrared", "gruneisen_parameter": 1.9, "slope_cm-1_per_GPa": 2.3, "kinetic_energy_and_motion": "Co 47%, Y 31%, Ga 22%"}, {"frequency_cm-1": 161, "symmetry": "A1g", "allowed_in": "Raman", "gruneisen_parameter": 2.0, "slope_cm-1_per_GPa": 2.5, "kinetic_energy_and_motion": "Co 98%"}, {"frequency_cm-1": 165, "symmetry": "E2g", "allowed_in": "Raman", "gruneisen_parameter": 2.0, "slope_cm-1_per_GPa": 2.5, "kinetic_energy_and_motion": "Co 65%, Y 30%"}, {"frequency_cm-1": 171, "symmetry": "B2u", "allowed_in": "neither Raman nor infrared", "gruneisen_parameter": 1.11, "slope_cm-1_per_GPa": 1.4, "kinetic_energy_and_motion": "Co 100%"}, {"frequency_cm-1": 177, "symmetry": "E1u", "allowed_in": "infrared", "gruneisen_parameter": 1.97, "slope_cm-1_per_GPa": 2.7, "kinetic_energy_and_motion": "Co 52%, Y 31%, Ga 17%"}, {"frequency_cm-1": 202, "symmetry": "B1g", "allowed_in": "neither Raman nor infrared", "gruneisen_parameter": 1.93, "slope_cm-1_per_GPa": 3.0, "kinetic_energy_and_motion": "Co 100%"}, {"frequency_cm-1": 203, "symmetry": "B2g", "allowed_in": "neither Raman nor infrared", "gruneisen_parameter": 2.46, "slope_cm-1_per_GPa": 3.9, "kinetic_energy_and_motion": "Ga 100%"}, {"frequency_cm-1": 206, "symmetry": "E2g", "allowed_in": "Raman", "gruneisen_parameter": 1.82, "slope_cm-1_per_GPa": 2.9, "kinetic_energy_and_motion": "Ga 68%, Co 17%"}, {"frequency_cm-1": 207, "symmetry": "E2u", "allowed_in": "neither Raman nor infrared", "gruneisen_parameter": 1.38, "slope_cm-1_per_GPa": 2.2, "kinetic_energy_and_motion": "Co 94%"}, {"frequency_cm-1": 207, "symmetry": "A2u", "allowed_in": "infrared", "gruneisen_parameter": 1.3, "slope_cm-1_per_GPa": 2.1, "kinetic_energy_and_motion": "Co 93%"}, {"frequency_cm-1": 216, "symmetry": "B2u", "allowed_in": "neither Raman nor infrared", "gruneisen_parameter": 1.82, "slope_cm-1_per_GPa": 3.0, "kinetic_energy_and_motion": "Ga 99%"}, {"frequency_cm-1": 219, "symmetry": "A2g", "allowed_in": "neither Raman nor infrared", "gruneisen_parameter": 2.4, "slope_cm-1_per_GPa": 4.0, "kinetic_energy_and_motion": "Co 79%, Ga 21%"}, {"frequency_cm-1": 220, "symmetry": "E1u", "allowed_in": "infrared", "gruneisen_parameter": 2.23, "slope_cm-1_per_GPa": 3.8, "kinetic_energy_and_motion": "Ga 45%, Co 32%, Y 22%"}, {"frequency_cm-1": 221, "symmetry": "E1u", "allowed_in": "infrared", "gruneisen_parameter": 2.64, "slope_cm-1_per_GPa": 4.5, "kinetic_energy_and_motion": "Co 96%"}, {"frequency_cm-1": 232, "symmetry": "E2g", "allowed_in": "Raman", "gruneisen_parameter": 2.21, "slope_cm-1_per_GPa": 3.9, "kinetic_energy_and_motion": "Co 80%, Ga 20%"}, {"frequency_cm-1": 252, "symmetry": "E2u", "allowed_in": "neither Raman nor infrared", "gruneisen_parameter": 2.03, "slope_cm-1_per_GPa": 3.9, "kinetic_energy_and_motion": "Ga 55%, Co 45%"}, {"frequency_cm-1": 258, "symmetry": "B1u", "allowed_in": "neither Raman nor infrared", "gruneisen_parameter": 2.62, "slope_cm-1_per_GPa": 5.2, "kinetic_energy_and_motion": "Co 99%"}, {"frequency_cm-1": 277, "symmetry": "E1g", "allowed_in": "Raman", "gruneisen_parameter": 1.89, "slope_cm-1_per_GPa": 4.0, "kinetic_energy_and_motion": "Co 51%, Ga 49%"}, {"frequency_cm-1": 292, "symmetry": "A2u", "allowed_in": "infrared", "gruneisen_parameter": 1.84, "slope_cm-1_per_GPa": 4.1, "kinetic_energy_and_motion": "Co 51%, Ga 49%"}], "bulk_modulus_GPa": 130, "percent_change_of_axes_for_1_percent_of_volume": {"a": 0.33, "c": 0.35}}, "ground_state": {"method": "r²SCAN", "program": "dft", "energy_above_hull_meV_per_atom": 76, "magnetic_order": "antiferromagnetic"}, "notes_on_the_results": {"notes": ["If it's really a metal, free electrons largely hide the infrared lines.", "A separate calculation of its harmonic spectrum, by frozen waves, found no imaginary mode at its own wavevectors.", "The remaining notes are on the crystal's structure and ground state.", "Another structure of this formula, one built by analogy with a form of TbCo₃Ga₂, in space group P-62m, lies 21 meV per atom below the crystal."]}, "run_times": {"this_property": ["r²SCAN relaxation in a fixed cell, 5 runs (36 atoms, 252 k-points, spin-polarised): from 74 s (1 step) to 4.6 min (3 steps) on 16 vCPUs (AMD EPYC), summing to 15 min.", "r²SCAN finite-difference Γ-point phonons with their ground state, 3 runs (36 atoms, 252 k-points, spin-polarised): 2.3 to 2.5 h each on 32 vCPUs, summing to 7.2 h.", "Together these used 233 vCPU-hours."]}}